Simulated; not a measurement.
{"formula": "SrPuI4", "space_group": "C2/m", "property": "plasma frequency and Fermi velocity", "method": {"name": "r²SCAN+rVV10", "program": "The DFT code and BoltzTraP2 26.3.1", "known_error": "In our tests on 28 metals, its plasma frequencies missed the measured ones by 13% in the median and were mostly too high, most of all in the magnets Fe and FeSn, at 1.7 and 2.6 times the measured."}, "notes": ["BoltzTraP2 interpolated the bands from 614 irreducible k-points. The sums over the Fermi surface are at 300 K, without spin–orbit coupling. The plasma frequency is Drude's, unscreened. All electrons are taken to have one mean free path λ, which isn't calculated. Correlations that make electrons heavier are left out.", "In reality an actinide's 5f bands are much changed by spin–orbit coupling and by correlation, which are left out, so these figures are only a rough guide wherever those bands reach the Fermi level.", "These are the figures of the magnetic order that is given, and can change much with that order.", "The remaining notes are on the crystal's structure and ground state.", "A partly filled 5f shell has several states in r²SCAN, and a calculation can end in one that is up to 0.1 eV per atom above the lowest, with another gap and another ranking of the magnetic orders. In our tests, r²SCAN's volumes for metals with moments on plutonium ran from 6% too small to 10% too large. In our tests, r²SCAN put plutonium's dihalides, Pu₂Cl₅ and Pu₂Br₅ 50 to 150 meV per atom below mixtures of the metal and the trihalide. That is doubtful, since a study of the phase diagram of Pu and PuCl₃ found no lower chloride (Los Alamos report LADC-5728).", "The ground state's moments on plutonium are the spins alone, without the orbital moments that spin–orbit coupling brings. The real moments on plutonium, and their order, may be quite different, and in many such metals they vanish.", "DFT can miss strong correlation in the 5f bands of plutonium, so the real states at the Fermi level may be quite different.", "Without a U, r²SCAN+rVV10 can turn an insulating oxide or halide with moments into a metal.", "r²SCAN+rVV10 can give a metal moments that are too large, or that the real one lacks, and can choose the wrong order."], "caution": "Some of these results are doubtful; see the notes after them.", "structure": {"cell": {"a": 14.219, "b": 4.645, "c": 8.128, "beta": 101.02}, "sites": [["Sr", "2a", 0, 0, 0], ["Pu", "2d", 0, 0.5, 0.5], ["I", "4i", 0.1289, 0, 0.3798], ["I", "4i", 0.3693, 0, 0.1284]], "relaxed_in": "r²SCAN+rVV10", "starting_structure": "a calculated one from the Alexandria database"}, "values": {"plasma_frequency_eV": 0.29, "rms_fermi_velocity_1e5_m_per_s": 1.6, "resistivity_times_mean_free_path_1e-16_ohm_m2": null, "lowest_plasma_frequency_eV": 0.13, "highest_plasma_frequency_eV": 0.44, "resistivity_times_mean_free_path_along_best_axis_1e-16_ohm_m2": 590, "resistivity_times_mean_free_path_along_worst_axis_1e-16_ohm_m2": null, "spin_polarisation_of_current_percent": 100}, "ground_state": {"method": "r²SCAN+rVV10", "program": "dft", "energy_above_hull_meV_per_atom": 58, "magnetic_order": "ferromagnetic", "kind_of_order_is_decided_in_this_method": false}, "notes_on_the_results": {"notes": ["The plasma frequency is 0.44 eV along b, 0.20 at 2° from [10−1] and 0.13 at 25° from the normal to the ab plane, with a root mean square of 0.29.", "The resistivity times λ is 590 × 10⁻¹⁶ Ω m² along b, 2600 along [10−1] and 5200 at 27° from the normal to the ab plane, with a harmonic mean of 1300. A product of over 999 isn't given as a value, since it is only rough, and the k-mesh's noise can make it far too low.", "The mean plasma frequency is 0.29 eV for the majority spin and 0.00 eV for the minority spin, which add in squares. In these sums the two spins have 0.05 and 0.00 states per eV and atom. With one relaxation time, the current's spin polarisation is 100%, in favour of the majority spin.", "A plasma frequency under 0.2 eV may be mostly the k-mesh's noise.", "In this method it has few carriers, whose number rests on a slight overlap of the bands, so these figures are only rough.", "The remaining notes are on the crystal's structure and ground state.", "The crystal lies 58 meV per atom above another structure of this formula, one built by analogy in space group C2/c.", "The magnetic order is undecided, since the lowest states are too close to rank with confidence.", "Spin–orbit coupling takes the ground state's density of states at the Fermi level from 0.10 to 0.16 per eV per atom."]}, "run_times": {"this_property": ["r²SCAN+rVV10 single point with band energies, 5 runs (6 atoms, 392 k-points, spin-polarised): from 2.0 min (bands at 86 k-points) to 4.4 min (bands at 320 k-points) on 16 vCPUs (Intel Xeon), summing to 16 min.", "BoltzTraP2, band interpolation and Boltzmann transport, 3 runs (6 atoms, 6 bands): from 2 s (86 irreducible k-points) to 3 s (614 irreducible k-points) on 4 vCPUs (Intel Xeon), summing to 7 s.", "Together these used 4.4 vCPU-hours."]}}